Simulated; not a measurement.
{"formula": "ScZrMnCo3", "space_group": "R3m", "property": "plasma frequency and Fermi velocity", "method": {"name": "r²SCAN", "program": "The DFT code and BoltzTraP2 26.3.1", "known_error": "In our tests on 28 metals, its plasma frequencies missed the measured ones by 13% in the median and were mostly too high, most of all in the magnets Fe and FeSn, at 1.7 and 2.6 times the measured."}, "notes": ["BoltzTraP2 interpolated the bands from 264 irreducible k-points. The sums over the Fermi surface are at 300 K, without spin–orbit coupling. The plasma frequency is Drude's, unscreened. All electrons are taken to have one mean free path λ, which isn't calculated. Correlations that make electrons heavier are left out.", "These are the figures of the magnetic order that is given, and can change much with that order.", "The remaining notes are on the crystal's structure and ground state.", "r²SCAN puts the magnetic metals Cr, Fe and Co too low in energy beside many of their compounds, so one that has been made can seem unstable, most of all where that element is among its competing phases.", "r²SCAN can give a metal moments that are too large, or that the real one lacks, and can choose the wrong order."], "structure": {"cell": {"a": 4.972, "c": 11.98}, "sites": [["Sc", "3a", 0, 0, 0], ["Zr", "3a", 0, 0, 0.2505], ["Mn", "3a", 0, 0, 0.6246], ["Co", "9b", 0.1674, 0.8326, 0.4584]], "relaxed_in": "r²SCAN", "starting_structure": "a calculated one, made by putting other elements into a structure from the Materials Project or the Crystallography Open Database and relaxing it with the learned potential PET-OMat"}, "values": {"plasma_frequency_eV": 3.3, "rms_fermi_velocity_1e5_m_per_s": 3.02, "resistivity_times_mean_free_path_1e-16_ohm_m2": 15.2, "lowest_plasma_frequency_eV": 3.29, "highest_plasma_frequency_eV": 3.31, "resistivity_times_mean_free_path_along_best_axis_1e-16_ohm_m2": 15.1, "resistivity_times_mean_free_path_along_worst_axis_1e-16_ohm_m2": 15.2, "spin_polarisation_of_current_percent": 24}, "ground_state": {"method": "r²SCAN", "program": "dft", "energy_above_hull_meV_per_atom": 43, "magnetic_order": "ferrimagnetic"}, "notes_on_the_results": {"notes": ["The plasma frequency is 3.31 eV in the ab plane and 3.29 along c, with a root mean square of 3.30.", "The resistivity times λ is 15.2 × 10⁻¹⁶ Ω m² in the ab plane and 15.1 along c, with a harmonic mean of 15.2.", "The mean plasma frequency is 2.59 eV for the majority spin and 2.04 eV for the minority spin, which add in squares. In these sums the two spins have 0.22 and 0.43 states per eV and atom, with root-mean-square velocities of 4.09 and 2.29 × 10⁵ m/s. With one relaxation time, the current's spin polarisation is 24%, in favour of the majority spin."]}, "run_times": {"this_property": ["r²SCAN single point with band energies, 3 runs (6 atoms, 10×10×10 k-mesh, spin-polarised): from 19 s (bands at 111 k-points) to 26 s (bands at 264 k-points) on 16 vCPUs (AMD EPYC), summing to 69 s.", "BoltzTraP2, band interpolation and Boltzmann transport, 2 runs (6 atoms, 12 bands): 7 s (111 irreducible k-points) and 7 s (264 irreducible k-points) on 4 vCPUs (Intel Xeon).", "Together these used 19 vCPU-minutes."]}}